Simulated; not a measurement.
{"formula": "SrPaMoO6", "space_group": "P-31c", "property": "relaxed structure and formation energy", "method": {"name": "r²SCAN", "program": "dft", "known_error": "On compounds of Pa to Cm in our tests, with or without rVV10, it missed over 50 measured formation enthalpies by 0.07 to 0.08 eV per atom and 147 volumes by 2.2% on average. Its competing phases and elements may have used any of our builds. Put on one zero, their energies agreed within 0.13 meV per atom in nine of ten, but about one magnetic run in fifty ended in another state."}, "notes": ["A learned potential took the relaxation's first steps, and DFT finished it. No distortion of lower symmetry was looked for, except any that an order of spins or orbitals brings, so the crystal may be unstable against one.", "The values with spin–orbit coupling rest on a further run, with no atom moved and the spins started along c. All the others leave it out. With Pa to Cm we haven't tested the coupling's effect on the formation energy against measurement, and it can differ much between functionals and between programs.", "The hull is built from a list of measured and predicted phases of these elements, in the same method. Most of those were relaxed by a learned potential and then loosely by DFT, which in a few left the potential's cell as it was.", "In our tests the cohesive energies of 22 transition metals missed by 0.4 eV per atom on average, and a compound carries its elements' errors in proportion.", "In our tests the cohesive energies of Th to Cm missed by up to 1 eV per atom.", "Our list of phases has no other structure of this formula, so none was compared.", "Few compounds of Pa have been made, so a missing competing phase is likelier than usual.", "Protactinium has no stable isotope, so this crystal is radioactive.", "r²SCAN can choose the wrong magnetic order, or give one to a crystal that really has none."], "caution": "Some of these results are doubtful; see the notes after them.", "structure": {"cell": {"a": 5.614, "c": 10.202}, "sites": [["Sr", "2b", 0, 0, 0], ["Pa", "2c", "1/3", "2/3", 0.25], ["Mo", "2d", "2/3", "1/3", 0.25], ["O", "12i", 0.0262, 0.383, 0.6458]], "relaxed_in": "r²SCAN", "before_relaxation": {"source": "a calculated one from the Alexandria database", "space_group": "P-31c", "cell": {"a": 5.67, "c": 10.39}, "sites": [["Sr", "2b", 0, 0, 0], ["Pa", "2c", "1/3", "2/3", 0.25], ["Mo", "2d", "2/3", "1/3", 0.25], ["O", "12i", 0.0221, 0.38, 0.6462]]}}, "values": {"formation_energy_eV_per_atom": -3.034, "energy_above_hull_meV_per_atom": 174, "cohesive_energy_eV_per_atom": 6.46, "band_gap_eV": 0.29, "gap_is_direct": true, "least_direct_gap_eV": 0.29, "density_g_per_cm3": 6.09, "volume_Å3_per_atom": 15.47, "magnetic_order": "ferromagnetic", "kind_of_order_is_decided_in_this_method": false, "net_moment_μB_per_formula_unit": 1.0, "formation_energy_with_spin_orbit_eV_per_atom": -3.046, "band_gap_with_spin_orbit_eV": 0.29, "dimensions_of_bonding": 3, "is_polar": false, "nearest_neighbours_Å": {"Mo–O": 1.97, "Pa–O": 2.17, "Sr–O": 2.56}, "neighbours": {"Sr": "6 O at 2.56 Å [SrO₆ octahedron]", "Pa": "6 O at 2.17 Å [PaO₆ octahedron, angles 73 to 98°]", "Mo": "6 O at 1.97 Å [MoO₆ octahedron, angles 82 to 94°]", "O": "1 Mo at 1.97 Å, 1 Pa at 2.17 Å and 1 Sr at 2.56 Å"}, "shortest_distances_of_other_pairs_Å": {"Pa–Mo": 3.24}, "lowest_mixture_of_other_formulas": [{"formula": "SrPa2O6", "space_group": "C2/m", "share_of_atoms": 0.5, "formation_energy_eV_per_atom": -3.865, "structure_is_from": "our own calculations"}, {"formula": "SrMoO4", "space_group": "I4_1/a", "share_of_atoms": 0.333, "formation_energy_eV_per_atom": -2.772, "structure_is_from": "the Materials Project"}, {"formula": "MoO2", "space_group": "P2_1/c", "share_of_atoms": 0.167, "formation_energy_eV_per_atom": -2.11, "structure_is_from": "the Materials Project"}], "energy_above_that_mixture_meV_per_atom": 174}, "notes_on_the_results": {"notes": ["Through its 6 O, Sr shares corners with 6 Pa and 6 Mo. Through its 6 O, Pa shares edges with 3 Mo, and corners with 6 Sr. Through its 6 O, Mo shares edges with 3 Pa, and corners with 6 Sr.", "The formation energy is relative to fcc Sr (ferromagnetic in r²SCAN, unlike the real metal; the moments lower that metal by about 8 meV per Sr atom), tetragonal Pa, bcc Mo and O₂ molecules.", "The magnetic order is undecided, since the lowest states are too close to rank with confidence.", "The band gap is direct, at a point near k = (0.33, 0.33, 0.41). Both edges of the gap belong to the majority spin. The valence bands are as high at a point near k = (0.34, 0.31, 0.03), to within 0.01 eV. Here k is in the reciprocal axes of the conventional cell.", "Spin–orbit coupling changes the gap by at most a third, and on average narrows the direct gaps by under a third of the least one, so the bands are taken not to be inverted by it.", "Without a U, the gap in r²SCAN of a compound with moments on an open d shell can be several times too narrow."]}, "run_times": {"relaxation_and_ground_state": ["The learned potential PET-MAD, first guess at the structure, which DFT may not use (18 atoms): 15 s on 4 vCPUs (AMD EPYC).", "r²SCAN single point, 7 runs (18 atoms): from 12 s (75 k-points, light settings) to 29 s (75 k-points, spin-polarised, light settings) on 4 vCPUs (Intel Xeon), summing to 2.5 min.", "r²SCAN single point, 7 runs (spin-polarised): from 14 s (18 atoms, 192 k-points) to 44 s (36 atoms, 48 k-points, light settings) on 16 vCPUs (Intel Xeon), summing to 3.4 min.", "r²SCAN relaxation (18 atoms, 75 k-points, spin-polarised, 6 steps): 15 s on 16 vCPUs (Intel Xeon).", "r²SCAN single point with band energies, 4 runs (18 atoms, spin-polarised): from 13 s (48 k-points, bands at 18 k-points) to 22 s (196 k-points, bands at 24 k-points) on 16 vCPUs (Intel Xeon), summing to 73 s.", "r²SCAN+SOC single point with band energies, 2 runs (18 atoms, 48 k-points): 36 s (bands at 18 k-points) and 50 s (with a search for the band edges over many further k-points) on 16 vCPUs (Intel Xeon).", "Together these used 1.9 vCPU-hours."]}}